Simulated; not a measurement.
{"formula": "Ca3Cr2Si3O12", "space_group": "Ia-3d", "property": "relaxed structure and ground state", "method": {"name": "AM05", "program": "VASP 6.6.1", "in_general": "The crystal is relaxed with density functional theory in VASP, a plane-wave PAW code, using AM05, a GGA functional, with spin. DFT starts from a learned potential's guess (PET-MAD or PET-OMat) where that lies near the starting structure, and from the starting structure too where the guess goes far. A few collinear magnetic orders are tried wherever a moment survives, and the relaxation keeps the starting symmetry unless such an order lowers it. All this is at 0 K, for perfectly ordered crystals, without zero-point energy, spin–orbit coupling, a Hubbard U or long-range dispersion forces. VASP gives the energies, forces and stresses, and our own optimiser moves the atoms and the cell, with the stress corrected for the finite cutoff."}, "structure": {"cell": {"a": 11.995}, "sites": [["Ca", "24c", 0.125, 0, 0.25], ["Cr", "16a", 0, 0, 0], ["Si", "24d", 0.375, 0, 0.25], ["O", "96h", 0.0385, 0.0476, 0.6539]], "relaxed_in": "AM05", "starting_structure": "a measured one from the Crystallography Open Database", "before_relaxation": {"space_group": "Ia-3d", "cell": {"a": 11.997}, "sites": [["Ca", "24c", 0.125, 0, 0.25], ["Cr", "16a", 0, 0, 0], ["Si", "24d", 0.375, 0, 0.25], ["O", "96h", 0.0392, 0.0477, 0.6543]]}}, "values": {"volume_Å3_per_atom": 10.79, "density_g_per_cm3": 3.85, "band_gap_eV": 2.06, "least_direct_gap_eV": 2.07, "magnetic_order": "antiferromagnetic", "net_spin_moment_μB_per_formula_unit": 0.0, "largest_atomic_spin_moment_μB": 2.38}, "measured": ["Measured at an unlisted temperature: a = 11.997 Å (Andrut and Wildner, Physics and Chemistry of Minerals, 2002; COD 9007149). The relaxed volume is 0.1% smaller. In the measured cell, the relaxed fractional coordinates put every atom within 0.01 Å of its measured place."], "notes_on_the_results": {"notes": ["Relaxed Ca₃Cr₂Si₃O₁₂: space group Ia-3d, 80 atoms in the primitive cell, 10.79 Å³ per atom, 3.85 g/cm³", "Neighbours: Ca has 8 O (4 at 2.35 and 4 at 2.50 Å). Cr has 6 O at 1.99 Å [CrO₆ octahedron]. Si has 4 O at 1.65 Å [SiO₄ tetrahedron, angles 102 to 113°]. O has 1 Si at 1.65 Å, 1 Cr at 1.99 Å (Si–O–Cr 134°) and 2 Ca at 2.35 and 2.50 Å. The shortest Ca–Si distance is 3.00 Å, Ca–Cr 3.35 Å, Cr–Si 3.35 Å, Ca–Ca 3.67 Å and Si–Si 3.67 Å.", "Elemental O couldn't be calculated in AM05, so there is no formation energy.", "Magnetism: antiferromagnetic, with no net moment. Spins are opposed in all of the Cr–Cr pairs at 5.19 Å and in none at 6.00 Å. The spins form alternating (100) layers, 3.0 Å apart. The moments within atomic spheres, whose radii are about 0.4 of each atom's shortest bond and so grow with it, are Cr ±2.38 μB. A doubled cell would be over our limit of 80 atoms, so spins that are one cell apart were parallel in every start.", "This is the lowest state found from five collinear starts. On the structure relaxed from parallel spins, rougher runs with fewer k-points give the states these energies in meV per Cr, by the share of Cr–Cr pairs that are opposed: this order (all at 5.19 Å), −4.0; parallel, 0; half at 5.19 Å, +1.1; no moments, +1718. With the full k-points, and relaxed only where that promised a gain, this state lies 3.9 meV per Cr below parallel spins. Relaxing this order promised next to no gain, so its structure is the one to which the parallel start relaxed. In the list, the state at +1718 is a metal.", "Band gap (AM05): 2.06 eV, indirect, from H to a point near k = (0.5, 0, 0). At their nearest, the two edges' k-points lie 0.26 Å⁻¹ apart. The least direct gap is 2.07 eV, at H. Here k is in the reciprocal axes of the conventional cell."]}, "run_times": {"this_calculation": ["The learned potential PET-OMat, first guess at the structure, which DFT may not use (80 atoms): 15 s on 4 vCPUs (Intel Xeon).", "VASP, AM05 single point, 8 runs (80 atoms): from 3.0 min (2×2×2 k-mesh, light settings) to 40 min (3×3×3 k-mesh, spin-polarised) on 32 vCPUs, summing to 1.7 h.", "The learned potential PET-OMat, finite-difference Hessian to precondition DFT's relaxation (80 atoms): 11 s on 4 vCPUs (Intel Xeon).", "VASP, AM05 relaxation (80 atoms, 2×2×2 k-mesh, spin-polarised, 4 steps): 29 min on 32 vCPUs (AMD EPYC).", "VASP, AM05 single point with band energies (80 atoms, 3×3×3 k-mesh, bands at 21 k-points, spin-polarised): 3.1 h on 32 vCPUs (Intel Xeon).", "Together these used 170 vCPU-hours."]}}